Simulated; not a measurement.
{"series": "Reductive elimination of H–NEt2 from MH2(NEt2), in the gas", "what_changes": "the central atom, M", "about": "These values are gathered from the members' own records, and the series may have further members that aren't given here. A pair of members is compared in the methods that have both. The methods disagree on it if two put it in opposite orders, each by more than any stated margin, and it's otherwise too close to tell if one is within that margin. Signs are counted likewise. A percentage is null where the mean size is within the margin. Agreement between methods doesn't show that they're right.", "quantities": [{"quantity": "the reaction's enthalpy at 298 K, in kJ/mol", "methods_and_checks": ["Single points, in Gaussian bases, on PBE0-D3(BJ) structures, with shared vibrational and spin–orbit terms. CCSD(T) is in a triple-zeta basis, with MP2's correction to quadruple zeta. A member may never have been made. The check that follows covers only the members that are marked as within it. On 16 measured enthalpies of reductive elimination (of H2, CH4, SiH4 or a halogen, mostly from groups 13 and 14), ωB97M-V is off by a mean of 11 kJ/mol (3.7%), and passes the marks that were set beforehand."], "members": [{"member": "BH2(NEt2)", "note": "The DFT code warned of the saddle in ωB97M-V (changed spin), so that method's value is less sure. Its own record has more doubts.", "ωB97M-V": 504.4, "PBE0-D3(BJ)": 523.9, "r²SCAN-D4": 524.6, "ωB97M(2)": 510.8, "CCSD(T)": 487.4}, {"member": "AlH2(NEt2)", "note": "The DFT code warned of the saddle in ωB97M-V (changed spin), so that method's value is less sure. Its own record has more doubts.", "ωB97M-V": 201.7, "PBE0-D3(BJ)": 207.0, "r²SCAN-D4": 227.5, "ωB97M(2)": 204.8, "CCSD(T)": 205.5}, {"member": "GaH2(NEt2)", "ωB97M-V": 103.5, "PBE0-D3(BJ)": 111.6, "r²SCAN-D4": 128.1, "ωB97M(2)": 116.0, "CCSD(T)": 111.7}, {"member": "InH2(NEt2)", "ωB97M-V": 20.1, "PBE0-D3(BJ)": 17.5, "r²SCAN-D4": 29.4, "ωB97M(2)": 21.8, "CCSD(T)": 12.9}, {"member": "PH2(NEt2)", "ωB97M-V": 211.7, "PBE0-D3(BJ)": 200.5, "r²SCAN-D4": 194.0, "ωB97M(2)": 205.9, "CCSD(T)": 196.1}, {"member": "AsH2(NEt2)", "ωB97M-V": 115.3, "PBE0-D3(BJ)": 119.0, "r²SCAN-D4": 116.7, "ωB97M(2)": 125.0, "CCSD(T)": 116.9}, {"member": "SbH2(NEt2)", "ωB97M-V": 65.7, "PBE0-D3(BJ)": 67.5, "r²SCAN-D4": 63.8, "ωB97M(2)": 72.9, "CCSD(T)": 67.5}, {"member": "BiH2(NEt2)", "note": "BiH has a degenerate ground state, whose spin–orbit lowering (about 30 kJ/mol to first order) is treated only roughly, and may be missed in part or wholly. Every method shares that error.", "ωB97M-V": -30.2, "PBE0-D3(BJ)": -25.6, "r²SCAN-D4": -27.8, "ωB97M(2)": -23.4, "CCSD(T)": -24.0}], "agreement": {"margin": 4.0, "all methods": {"on_each_member's_sign": {"agree": 8, "disagree": 0}, "on_each_pair's_order": {"agree": 26, "disagree": 2}}, "PBE0-D3(BJ) against ωB97M-V": {"on_each_member's_sign": {"agree": 8, "disagree": 0}, "on_each_pair's_order": {"agree": 27, "disagree": 1}, "mean_difference": 3.65, "mean_absolute_difference_as_percent_of_the_mean_size": 4.5, "mean_absolute_difference_in_changes_between_members_as_percent_of_their_mean_size": 5.5}, "r²SCAN-D4 against ωB97M-V": {"on_each_member's_sign": {"agree": 8, "disagree": 0}, "on_each_pair's_order": {"agree": 26, "disagree": 2}, "mean_difference": 8.01, "mean_absolute_difference_as_percent_of_the_mean_size": 8.2, "mean_absolute_difference_in_changes_between_members_as_percent_of_their_mean_size": 9.8}, "ωB97M(2) against ωB97M-V": {"on_each_member's_sign": {"agree": 8, "disagree": 0}, "on_each_pair's_order": {"agree": 27, "disagree": 0, "too_close_to_tell": 1}, "mean_difference": 5.2, "mean_absolute_difference_as_percent_of_the_mean_size": 4.2, "mean_absolute_difference_in_changes_between_members_as_percent_of_their_mean_size": 3.5}, "CCSD(T) against ωB97M-V": {"on_each_member's_sign": {"agree": 8, "disagree": 0}, "on_each_pair's_order": {"agree": 27, "disagree": 1}, "mean_difference": -2.27, "mean_absolute_difference_as_percent_of_the_mean_size": 4.9, "mean_absolute_difference_in_changes_between_members_as_percent_of_their_mean_size": 6.2}}}, {"quantity": "the saddle point's enthalpy over the separate reactants at 298 K, in kJ/mol", "methods_and_checks": ["Single points, in Gaussian bases, on PBE0-D3(BJ) structures, with shared vibrational and spin–orbit terms. CCSD(T) is in a triple-zeta basis, with MP2's correction to quadruple zeta. A member may never have been made. The check that follows covers only the members that are marked as within it. A check on 9 measured activation energies (of β-hydride elimination from alkyls of B, Al and Ga, and of the decay of SiH4, Si2H6 and GeH4) missed its marks, as only 5 gave a saddle in PBE0. With ωB97M-V added for such saddles, 9 of the same cases give one, and ωB97M-V is off by a mean of 10 kJ/mol (6.3%), and most on Si2H6, whose saddle lies under its products. Its changes between like molecules are 83% off, and too few are clear for a verdict."], "members": [{"member": "BH2(NEt2)", "note": "In enthalpy the saddle lies below the separate products, so parting those takes more than this barrier. The DFT code warned of the saddle in ωB97M-V (changed spin), so that method's value is less sure. The DFT code warned of the saddle in ωB97M(2) (changed spin), so that method's value is less sure. The DFT code warned of the saddle in r²SCAN-D4 (changed spin, unstable start), so that method's value is less sure. Its own record has more doubts.", "ωB97M-V": 435.3, "PBE0-D3(BJ)": 432.5, "r²SCAN-D4": 427.6, "ωB97M(2)": 442.2, "CCSD(T)": 433.7}, {"member": "AlH2(NEt2)", "note": "The DFT code warned of the saddle in ωB97M-V (changed spin), so that method's value is less sure. The DFT code warned of the saddle in ωB97M(2) (changed spin), so that method's value is less sure. The DFT code warned of the saddle in r²SCAN-D4 (changed spin, unstable start), so that method's value is less sure.", "ωB97M-V": 284.5, "PBE0-D3(BJ)": 264.3, "r²SCAN-D4": 258.2, "ωB97M(2)": 284.7, "CCSD(T)": 272.1}, {"member": "GaH2(NEt2)", "ωB97M-V": 247.8, "PBE0-D3(BJ)": 232.2, "r²SCAN-D4": 223.0, "ωB97M(2)": 248.8, "CCSD(T)": 237.1}, {"member": "InH2(NEt2)", "ωB97M-V": 201.9, "PBE0-D3(BJ)": 180.6, "r²SCAN-D4": 168.6, "ωB97M(2)": 196.3, "CCSD(T)": 183.2}, {"member": "PH2(NEt2)", "note": "The saddle is a singlet, and leads to products of that spin or to their complex. Reaching the triplet product needs a change of spin, and a saddle in that spin may lie lower.", "ωB97M-V": 213.1, "PBE0-D3(BJ)": 203.3, "r²SCAN-D4": 197.2, "ωB97M(2)": 212.3, "CCSD(T)": 209.8}, {"member": "AsH2(NEt2)", "note": "The saddle is a singlet, and leads to products of that spin or to their complex. Reaching the triplet product needs a change of spin, and a saddle in that spin may lie lower.", "ωB97M-V": 173.2, "PBE0-D3(BJ)": 163.4, "r²SCAN-D4": 156.9, "ωB97M(2)": 171.7, "CCSD(T)": 167.1}, {"member": "SbH2(NEt2)", "note": "The saddle is a singlet, and leads to products of that spin or to their complex. Reaching the triplet product needs a change of spin, and a saddle in that spin may lie lower.", "ωB97M-V": 166.1, "PBE0-D3(BJ)": 153.3, "r²SCAN-D4": 146.6, "ωB97M(2)": 161.5, "CCSD(T)": 156.0}, {"member": "BiH2(NEt2)", "note": "The saddle is a singlet, and leads to products of that spin or to their complex. Reaching the triplet product needs a change of spin, and a saddle in that spin may lie lower. BiH has a degenerate ground state, whose spin–orbit lowering (about 30 kJ/mol to first order) is treated only roughly, and may be missed in part or wholly. Every method shares that error.", "ωB97M-V": 134.9, "PBE0-D3(BJ)": 122.8, "r²SCAN-D4": 118.4, "ωB97M(2)": 129.5, "CCSD(T)": 125.0}], "agreement": {"margin": 4.0, "all methods": {"on_each_member's_sign": {"agree": 8, "disagree": 0}, "on_each_pair's_order": {"agree": 28, "disagree": 0}}, "PBE0-D3(BJ) against ωB97M-V": {"on_each_member's_sign": {"agree": 8, "disagree": 0}, "on_each_pair's_order": {"agree": 28, "disagree": 0}, "mean_difference": -13.0, "mean_absolute_difference_as_percent_of_the_mean_size": 5.6, "mean_absolute_difference_in_changes_between_members_as_percent_of_their_mean_size": 6.8}, "r²SCAN-D4 against ωB97M-V": {"on_each_member's_sign": {"agree": 8, "disagree": 0}, "on_each_pair's_order": {"agree": 28, "disagree": 0}, "mean_difference": -20.0, "mean_absolute_difference_as_percent_of_the_mean_size": 8.6, "mean_absolute_difference_in_changes_between_members_as_percent_of_their_mean_size": 8.9}, "ωB97M(2) against ωB97M-V": {"on_each_member's_sign": {"agree": 8, "disagree": 0}, "on_each_pair's_order": {"agree": 28, "disagree": 0}, "mean_difference": -1.23, "mean_absolute_difference_as_percent_of_the_mean_size": 1.4, "mean_absolute_difference_in_changes_between_members_as_percent_of_their_mean_size": 4.6}, "CCSD(T) against ωB97M-V": {"on_each_member's_sign": {"agree": 8, "disagree": 0}, "on_each_pair's_order": {"agree": 28, "disagree": 0}, "mean_difference": -9.1, "mean_absolute_difference_as_percent_of_the_mean_size": 3.9, "mean_absolute_difference_in_changes_between_members_as_percent_of_their_mean_size": 6.1}}}]}